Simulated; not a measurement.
{"formula": "Y3ZrSb5", "space_group": "P6_3/mcm", "property": "Mössbauer parameters", "of": {"nucleus": "121Sb"}, "method": {"name": "r²SCAN+rVV10", "program": "dft", "known_error": "In our tests its isomer shifts missed 16 measured ones by 0.5 mm/s on average, and its quadrupole couplings missed 83 measured ones of various elements, three of them Sb's, by 10% in the median."}, "notes": ["The parameters are for atoms at rest. Velocities are for the γ ray of 37.13 keV. The coupling is eQVzz, for the ground level's tabulated quadrupole moment Q of −543 mb (Stone, IAEA, INDC(NDS)-0833, 2021). A site's number counts its element's sites in the structure's order.", "The isomer shift is against InSb, from the density at the nucleus by a straight line that is fitted to the measured shifts of 16 sites. In our tests that line put InSb itself at +0.47 mm/s, and not at zero. How well it ranks similar crystals hasn't been tested.", "Spin–orbit coupling is left out, which can move the gradients at and beside Sb. In our tests it moved some heavy elements' by next to nothing, and Bi's in Bi₂Se₃ by over half.", "Where the asymmetry is near 1, the signs and Vzz's axis say little."], "values": {"sites": {"Sb1": {"isomer_shift_mm_per_s": -0.39, "quadrupole_coupling_mm_per_s": -13.4, "Vzz_1e21_V_per_m2": 30.6, "asymmetry": 0, "Vzz_axis": "along c (towards a neighbouring Sb)"}, "Sb2": {"isomer_shift_mm_per_s": 0.68, "quadrupole_coupling_mm_per_s": 2.25, "Vzz_1e21_V_per_m2": -5.13, "asymmetry": 0.92, "Vzz_axis": "at right angles to c (towards a neighbouring Y)"}}, "mean_isomer_shift_mm_per_s": 0.25}, "structure": {"cell": {"a": 9.306, "c": 6.202}, "sites": [["Y", "6g", 0.3821, 0, 0.25], ["Zr", "2b", 0, 0, 0], ["Sb", "4d", "1/3", "2/3", 0], ["Sb", "6g", 0.7313, 0, 0.25]], "relaxed_in": "r²SCAN+rVV10", "starting_structure": "a guess, made by putting other elements into another crystal's structure, and relaxing or resizing it with learned potentials"}, "ground_state": {"method": "r²SCAN+rVV10", "program": "dft", "energy_above_hull_meV_per_atom": 105, "magnetic_order": "none"}, "notes_on_the_results": {"notes": ["By Löwdin's projections, Sb1's valence shell holds 1.64 s and 3.61 p electrons, of which the p orbital along the axis of Vzz holds 0.99 electrons, and the two across it 1.31 each on average; Sb2's valence shell holds 1.57 s and 3.74 p electrons, of which the p orbital along the axis of Vzz holds 1.27 electrons, and the two across it 1.24 each on average. These counts move charge from anions to cations, so they compare only between sites with like neighbours, and to about 0.03 electron. In our tests such counts followed large changes of a gradient, but not always those of about 10%. In a few test crystals an s electron was worth about −19 mm/s of shift, and a p electron +1."]}, "run_times": {"this_property": ["r²SCAN+rVV10 single point with electric field gradients, 2 runs (18 atoms): 12 s (216 k-points) and 28 s (490 k-points) on 16 vCPUs (Intel Xeon).", "r²SCAN+rVV10 single point (18 atoms, 216 k-points): 22 s on 16 vCPUs (Intel Xeon).", "Together these used 17 vCPU-minutes."]}}